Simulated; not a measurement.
{"formula": "MgAlB14", "space_group": "Imma", "property": "Bader charges", "method": {"name": "r²SCAN, with Bader's analysis of the density", "program": "our DFT code", "known_error": "In our tests on over 100 crystals, our DFT code's and VASP's mean charges of an element differed by 0.01 e in the median, and by about 0.3 e at most, in perchlorates, where our DFT code's match a calculation with all the electrons."}, "notes": ["Sites are numbered by element in the order of the structure's list, and are given only where an element's atoms differ by 0.05 e or more.", "A Bader charge is not an oxidation state: in a salt it's usually smaller, and in an alloy it also counts how the atoms share the space.", "Our own script averages the atoms' charges, and gives any maximum of the density on a bond between two like atoms of a non-metal or metalloid to those atoms.", "Electrons between the atoms, as in an electride, count as an atom's unless the density has a maximum there."], "values": {"mean_charges_e": {"Mg": 1.69, "Al": 2.4, "B": -0.29}, "charges_of_unlike_sites_e": {"B1": -0.46, "B2": -0.82, "B3": -0.09, "B4": -0.22, "B5": -0.12}, "mean_basin_volumes_Å3": {"Mg": 5.7, "Al": 3.7, "B": 8.1}}, "structure": {"cell": {"a": 5.9, "b": 10.323, "c": 8.099}, "sites": [["Mg", "4e", 0, 0.25, 0.6519], ["Al", "4c", 0.25, 0.25, 0.25], ["B", "8h", 0, 0.0877, 0.1711], ["B", "8h", 0, 0.1491, 0.3827], ["B", "8h", 0, 0.1669, 0.9679], ["B", "16j", 0.1604, 0.0631, 0.8364], ["B", "16j", 0.2461, 0.0808, 0.0465]], "relaxed_in": "r²SCAN", "starting_structure": "a calculated one from the Alexandria database"}, "ground_state": {"method": "r²SCAN", "program": "our DFT code", "energy_above_hull_meV_per_atom": 28, "magnetic_order": "none"}, "notes_on_the_results": {"notes": ["The remaining notes are on the crystal's structure and ground state.", "The ground state's Fermi level lies about 1.4 eV above a gap of about 1.0 eV, with 2 electrons between them for every 32 atoms."]}, "run_times": {"this_property": ["Our DFT code, r²SCAN single point with Bader charges (32 atoms, 360 k-points): 19 s on 16 vCPUs (AMD EPYC)."]}}